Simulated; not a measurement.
{"formula": "V2O3", "space_group": "P-1", "property": "Bader charges", "method": {"name": "r²SCAN+U (U = 1 eV on V), with Bader's analysis of the density", "program": "our DFT code", "known_error": "In our tests on over 100 crystals, our DFT code's and VASP's mean charges of an element differed by 0.01 e in the median, and by about 0.3 e at most, in perchlorates, where our DFT code's match a calculation with all the electrons."}, "notes": ["Sites are numbered by element in the order of the structure's list, and are given only where an element's atoms differ by 0.05 e or more.", "A Bader charge is not an oxidation state: in a salt it's usually smaller, and in an alloy it also counts how the atoms share the space.", "Our own script averages the atoms' charges, and gives any maximum of the density on a bond between two like atoms of a non-metal or metalloid to those atoms.", "The remaining notes are on the crystal's structure and ground state.", "In our tests on oxides, the gap in r²SCAN with a U missed measured ones by 0.5 eV on average, and was about as often too wide as too narrow.", "r²SCAN+U can choose the wrong magnetic order, or give one to a crystal that really has none.", "With a U, an order of the d orbitals can distort a crystal far more than it really does."], "caution": "The crystal's structure or ground state is in some doubt; see the notes after the results.", "structure": {"cell": {"a": 3.026, "b": 7.525, "c": 13.039, "alpha": 98.7, "beta": 90.99, "gamma": 90.95}, "sites": [["V", "2i", 0.2341, 0.3205, 0.2797], ["V", "2i", 0.2435, 0.9545, 0.8855], ["V", "2i", 0.2436, 0.672, 0.2168], ["V", "2i", 0.2484, 0.3115, 0.9843], ["V", "2i", 0.2497, 0.3709, 0.5694], ["V", "2i", 0.2582, 0.0046, 0.601], ["O", "2i", 0.2342, 0.1864, 0.8269], ["O", "2i", 0.2365, 0.1318, 0.4739], ["O", "2i", 0.2404, 0.4537, 0.4248], ["O", "2i", 0.2524, 0.8538, 0.7112], ["O", "2i", 0.2525, 0.8817, 0.027], ["O", "2i", 0.2569, 0.5521, 0.0749], ["O", "2i", 0.2614, 0.7972, 0.3623], ["O", "2i", 0.2642, 0.2247, 0.1321], ["O", "2i", 0.2754, 0.4861, 0.7304]], "relaxed_in": "r²SCAN+U (U = 1 eV on V)", "starting_structure": "a calculated one from the Materials Project"}, "values": {"mean_charges_e": {"V": 1.93, "O": -1.29}, "charges_of_unlike_sites_e": {"O1": -1.27, "O2": -1.27, "O3": -1.25, "O4": -1.29, "O5": -1.29, "O6": -1.25, "O7": -1.35, "O8": -1.27, "O9": -1.35}, "mean_basin_volumes_Å3": {"V": 8.0, "O": 11.0}}, "ground_state": {"method": "r²SCAN+U", "program": "our DFT code", "energy_above_hull_meV_per_atom": 33, "magnetic_order": "antiferromagnetic"}, "notes_on_the_results": {"notes": ["The remaining notes are on the crystal's structure and ground state.", "The crystal's relaxation began in space group P2_1/m with 30 atoms in the primitive cell, and didn't keep that symmetry.", "The crystal lies 33 meV per atom above another structure of this formula, a measured one (COD 1532125) in space group C2/c."]}, "run_times": {"this_property": ["Our DFT code, r²SCAN+U single point with Bader charges (60 atoms, 72 k-points, spin-polarised): 5.2 min on 16 vCPUs (AMD EPYC)."]}}